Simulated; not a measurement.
{"formula": "Li3Pa2PuTe6", "space_group": "C2/m", "property": "relaxed structure and formation energy", "method": {"name": "r²SCAN+rVV10", "program": "dft", "known_error": "On compounds of Pa to Cm in our tests, with or without rVV10, it missed over 50 measured formation enthalpies by 0.07 to 0.08 eV per atom and 147 volumes by 2.2% on average."}, "notes": ["A learned potential took the relaxation's first steps, and DFT finished it. No distortion of lower symmetry was looked for, except any that an order of spins or orbitals brings, so the crystal may be unstable against one.", "The hull is built from a list of measured and predicted phases of these elements, in the same method. Most of those were relaxed by a learned potential and then loosely by DFT, which in a few left the potential's cell as it was.", "In our tests the cohesive energies of Th to Cm missed by up to 1 eV per atom.", "The density takes Pu's mass number as 244.", "A label such as Li1 counts that element's sites, in the structure's order.", "The formation energy is relative to bcc Li, tetragonal Pa, distorted δ-Pu (not its usual form, antiferromagnetic in r²SCAN+rVV10, unlike the real metal) and trigonal Te.", "Our list of phases has no other structure of this formula, so none was compared.", "Few compounds of Pa have been made, so a missing competing phase is likelier than usual.", "A partly filled 5f shell has several states in r²SCAN, and a calculation can end in one that is up to 0.1 eV per atom above the lowest, with another gap and another ranking of the magnetic orders.", "The moments on protactinium and plutonium are the spins alone, without the orbital moment, which opposes the spin and is usually as large or larger. The real moments on protactinium and plutonium, and their order, may be quite different, or they may vanish. With five 5f electrons plutonium's real moment is about 1 μB at most, and with six it is zero, so a larger spin here doesn't mean a larger real moment.", "Protactinium and plutonium have no stable isotopes, so this crystal is radioactive.", "r²SCAN+rVV10 can choose the wrong magnetic order, or give one to a crystal that really has none."], "caution": "Some of these results are doubtful; see the notes after them.", "structure": {"cell": {"a": 7.45, "b": 12.894, "c": 7.615, "beta": 109.02}, "sites": [["Li", "2a", 0, 0, 0], ["Li", "4g", 0, 0.3338, 0], ["Pa", "4h", 0, 0.1659, 0.5], ["Pu", "2d", 0, 0.5, 0.5], ["Te", "4i", 0.2507, 0, 0.765], ["Te", "8j", 0.2435, 0.1693, 0.2372]], "relaxed_in": "r²SCAN+rVV10", "before_relaxation": {"source": "a calculated one from the Alexandria database", "space_group": "C2/m", "cell": {"a": 7.486, "b": 12.948, "c": 7.577, "beta": 109.22}, "sites": [["Li", "2a", 0, 0, 0], ["Li", "4g", 0, 0.3354, 0], ["Pa", "4h", 0, 0.1663, 0.5], ["Pu", "2d", 0, 0.5, 0.5], ["Te", "4i", 0.2494, 0, 0.7634], ["Te", "8j", 0.2431, 0.1695, 0.2375]]}}, "values": {"formation_energy_eV_per_atom": -1.135, "energy_above_hull_meV_per_atom": 31, "cohesive_energy_eV_per_atom": 4.24, "band_gap_eV": 0.09, "gap_is_direct": false, "least_direct_gap_eV": 0.13, "density_g_per_cm3": 7.17, "volume_Å3_per_atom": 28.81, "magnetic_order": "antiferromagnetic", "kind_of_order_is_decided_in_this_method": true, "net_moment_μB_per_formula_unit": 0.0, "dimensions_of_bonding": 3, "is_polar": false, "nearest_neighbours_Å": {"Li–Te": 2.98, "Pa–Te": 3.11, "Pu–Te": 3.15}, "neighbours": {"Li1": "6 Te (2 at 2.98 and 4 at 3.03 Å) [LiTe₆ octahedron]", "Li2": "6 Te (2 at 2.99, 2 at 3.01 and 2 at 3.03 Å) [LiTe₆ octahedron]", "Pa": "6 Te at 3.11 Å [PaTe₆ octahedron, angles 87 to 94°]", "Pu": "6 Te (4 at 3.15 and 2 at 3.16 Å) [PuTe₆ octahedron]", "Te1": "3 Li (1 at 2.98 and 2 at 3.01 Å), 2 Pa at 3.11 Å and 1 Pu at 3.16 Å", "Te2": "3 Li (1 at 2.99 and 2 at 3.03 Å), 2 Pa at 3.11 Å and 1 Pu at 3.15 Å"}, "lowest_mixture_of_other_formulas": [{"formula": "Pa7Te12", "space_group": "P-6", "share_of_atoms": 0.415, "formation_energy_eV_per_atom": -1.039, "structure_is_by_analogy": true}, {"formula": "Li2Te", "space_group": "Fm-3m", "share_of_atoms": 0.375, "formation_energy_eV_per_atom": -1.178, "structure_is_from": "the Materials Project"}, {"formula": "Pu3Te4", "space_group": "I-43d", "share_of_atoms": 0.194, "formation_energy_eV_per_atom": -1.486, "structure_is_by_analogy": true}, {"formula": "Pa7Te", "space_group": "Fm-3m", "share_of_atoms": 0.016, "formation_energy_eV_per_atom": -0.245, "structure_is_from": "Alexandria"}], "energy_above_that_mixture_meV_per_atom": 31}, "notes_on_the_results": {"notes": ["Through its 6 Te, each Li shares edges with 6 Li, 4 Pa and 2 Pu, and corners with 4 Pa and 2 Pu. Through its 6 Te, Pa shares edges with 6 Li, 3 Pa and 3 Pu, and corners with 6 Li. Through its 6 Te, Pu shares edges with 6 Li and 6 Pa, and corners with 6 Li.", "Its gap is called direct or indirect in the zone of the magnetic cell, which is twice as large as the crystal's primitive cell and folds its bands. Spin–orbit coupling, which is left out, splits the 5f bands of protactinium and plutonium, and may change the band gap markedly.", "Its bands and formation energy have no values with spin–orbit coupling, since the further runs for that didn't find the crystal's gap again, even without the coupling. In r²SCAN+rVV10 their gaps are 0.05 eV with it and none without it, on their own k-mesh.", "In r²SCAN+rVV10, a gap as narrow as this crystal's is often half the real one, or less."]}, "run_times": {"relaxation_and_ground_state": ["The learned potential PET-OMat, first guess at the structure, which DFT may not use (12 atoms): 7 s on 4 vCPUs (Intel Xeon).", "r²SCAN+rVV10 single point (12 atoms, 3×3×3 k-mesh, spin-polarised): 3.1 min on 4 vCPUs (Intel Xeon).", "r²SCAN+rVV10 single point, 23 runs (spin-polarised): from 59 s (12 atoms, 160 k-points, light settings) to 57 min (24 atoms, 90 k-points, light settings) on 16 vCPUs, summing to 3.7 h.", "r²SCAN+rVV10 single point (48 atoms, 42 k-points, spin-polarised, light settings): 20 min on 32 vCPUs (Intel Xeon).", "r²SCAN+rVV10 relaxation (12 atoms, 5×5×5 k-mesh, spin-polarised, 5 steps): 5.3 min on 16 vCPUs (Intel Xeon).", "r²SCAN+rVV10 single point with band energies, 4 runs (24 atoms, spin-polarised): from 9.7 min (147 k-points, bands at 76 k-points) to 11 min (147 k-points, bands at 25 k-points) on 16 vCPUs (Intel Xeon), summing to 41 min.", "r²SCAN+rVV10+SOC single point with band energies (24 atoms, 24 k-points, bands at 10 k-points): 21 min on 16 vCPUs (Intel Xeon).", "Together these used 87 vCPU-hours."]}}